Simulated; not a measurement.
{"material": "Cr(110) on NaTaO₃(001) (orthorhombic perovskite structure)", "family": "metal films on oxides and halides", "design": {"metal": "Cr(110)", "substrate": "NaTaO3(001)"}, "interface": "Cr(110) on NaTaO₃(001) (orthorhombic perovskite structure)", "metal_structure": "bcc", "model": "A clean film on a clean face, at 0 K. It is strained to a common cell with at least six of its atoms to a layer, and never to a smaller one or a multiple of that, even where the two lattices match, so it usually meets the face at many different sites. The work of adhesion is the work to part them, or twice the metal's surface energy if that is less. The contact angle follows from it by the Young–Dupré equation.", "method": "r²SCAN+rVV10 with PAW at 450 eV, in our DFT code. The learned potential PET-MAD searched for the face's reconstruction and the film's placing, and DFT relaxed the lowest that it found, with the ceramic's lower half held and the film's outer layers rigid. There is no dipole correction. Each material's crystal and surface energy, and an insulator's band edges, were calculated once beforehand, and aren't among this design's timed runs.", "check_against_measurements": {"summary": "The work of adhesion was compared with published wetting, mostly read at second hand (Harding 1970, Ogino 1973, Li 1992, Gladkikh 2015, and others). Nearly all is of liquid drops, whose works were divided by 0.78, the median ratio of the liquids' measured tensions to the calculated surface energies. On 46 pairs, changes were 0.73 J/m² off, against 0.84 for predicting none, but changes of substrate alone were no better than predicting none, and Fe, Co and Ni on silica came out about 1 J/m² too low. So the least change is supported only for a change of metal. A single contact angle, fitted to all pairs, does better, at 0.60. Pairs that reacted in the laboratory were left out, though some are allowed here, such as Ti on MgO. The angle was not scored, and the height and the barrier are unchecked. Three pairs that were found later, on Y₂O₃ and BaTiO₃, were missed by 0.4 to 0.6 J/m², and leave those figures nearly as they are. Only 16 of the listed crystals were compared, so the rest are unchecked, as are films of Sb, Bi and compounds.", "properties": {"work of adhesion": {"bar": "missed, with an error in a change of 0.73 J/m² where at most 0.45 was allowed, and 73% of signs right where 80% were needed", "least_change_taken_as_resolved": "0.8 J/m²"}}, "failed": {"a work of adhesion's change between two substrates": "an error in a change of 0.68 J/m², against a bar of 0.45 and 0.60 for predicting no change"}}, "warnings": ["A barrier below about 1 eV may be no barrier at all, since r²SCAN's Fermi level stops near its own conduction edge, which lies up to 0.8 eV below HSE06's.", "This method makes chromium far too magnetic, with 2.4 to 2.8 μB inside test films and a lattice constant of 2.945 Å in our DFT code, and 2.7 μB and 2.950 Å for the crystal in VASP, against a measured 0.62 μB and 2.884 Å (as quoted by Harris-Lee et al. 2021, arXiv:2103.02532). Held nonmagnetic, in cells of other strains, its surface energy was a quarter higher, and its work to part about 0.1 J/m² higher on three oxides and 1.0 higher on one nitride. So its values needn't be real chromium's.", "The pair was screened for reactions by a potential with no spin, which can miss this metal's.", "There is no Hubbard U, and no spin unless the metal is a magnet, so electrons that pass to the oxide's cations are poorly described."], "caution": "Some of these results are doubtful; see the notes after them.", "work_of_adhesion_J_per_m2": 1.88, "work_to_part_J_per_m2": 1.88, "work_to_part_before_sides_relax_J_per_m2": 3.78, "work_to_part_by_PET_MAD_J_per_m2": 1.86, "contact_angle_degrees": 114, "metal_surface_energy_J_per_m2": 3.13, "ceramic_surface_energy_mean_of_both_faces_J_per_m2": 1.4, "first_layer_above_highest_ceramic_atom_angstrom": 1.28, "first_layer_to_nearest_ceramic_atom": {"Cr–O": {"least_angstrom": 1.93, "mean_angstrom": 2.23}, "Cr–Na": {"least_angstrom": 2.83, "mean_angstrom": 3.33}, "Cr–Ta": {"least_angstrom": 2.67, "mean_angstrom": 3.21}}, "in_the_top_angstrom_of_a_cell_of_the_bare_face": "4 O and 2 Na", "area_angstrom2": 127.8, "film_principal_strains": [-0.0241, -0.0292], "angle_as_laid_between_film_shortest_in_plane_bond_and_face_shortest_repeat_degrees": 25.1, "k_mesh": [3, 2, 1], "electron_barrier_with_HSE06_edges_eV": -0.05, "ceramic_HSE06_gap_on_its_mesh_eV": 4.28, "barrier_range_over_the_middle_atoms_eV": 0.87, "barrier_definition": "The bulk's HSE06 conduction edge, lined up on the electrostatic potential at the slab's middle atoms, less the slab's r²SCAN+rVV10 Fermi level. The range is the span of those atoms' line-ups. That span is between single sites of a thin, relaxed slab, and isn't the mean's error. In 173 test designs the innermost atoms alone moved the mean by at most about 0.25 eV.", "bulk_HSE06_and_r2SCAN_edges_seconds_on_16_CPUs": 293, "crystals": ["NaTaO₃ is indexed in Pnma, with a = 5.504 Å, b = 7.742 Å, c = 5.435 Å, as DFT relaxed it. It started from the Crystallography Open Database's entry 2310716, which PET-MAD relaxed first."], "structure_relaxed_by_PET_MAD": {"cell_angstrom": [[5.504, 7.742, 0.0], [-11.008, 7.742, 0.0], [0.0, 0.0, 28.723]], "elements": ["O", "O", "O", "O", "O", "O", "O", "O", "O", "Na", "Na", "Na", "Ta", "Ta", "Ta", "Ta", "Ta", "Ta", "Na", "Na", "Na", "O", "O", "O", "O", "O", "O", "O", "O", "O", "O", "O", "O", "O", "O", "O", "O", "O", "O", "Na", "Na", "Na", "Ta", "Ta", "Ta", "Ta", "Ta", "Ta", "Na", "Na", "Na", "O", "O", "O", "O", "O", "O", "O", "O", "O", "O", "O", "O", "O", "O", "O", "O", "O", "O", "Na", "Na", "Na", "Ta", "Ta", "Ta", "Ta", "Ta", "Ta", "Na", "Na", "Na", "O", "O", "O", "O", "O", "O", "O", "O", "O", "O", "O", "O", "O", "O", "O", "O", "O", "O", "Na", "Na", "Na", "Ta", "Ta", "Ta", "Ta", "Ta", "Ta", "Na", "Na", "Na", "O", "O", "O", "O", "O", "O", "O", "O", "O", "Cr", "Cr", "Cr", "Cr", "Cr", "Cr", "Cr", "Cr", "Cr", "Cr", "Cr", "Cr", "Cr", "Cr", "Cr", "Cr", "Cr", "Cr", "Cr", "Cr", "Cr", "Cr", "Cr", "Cr", "Cr", "Cr", "Cr", "Cr", "Cr", "Cr", "Cr", "Cr", "Cr", "Cr", "Cr", "Cr", "Cr", "Cr", "Cr", "Cr", "Cr", "Cr", "Cr", "Cr", "Cr", "Cr", "Cr", "Cr", "Cr", "Cr", "Cr", "Cr", "Cr", "Cr", "Cr", "Cr", "Cr", "Cr", "Cr", "Cr", "Cr", "Cr", "Cr", "Cr", "Cr", "Cr", "Cr", "Cr", "Cr", "Cr", "Cr", "Cr", "Cr", "Cr", "Cr", "Cr", "Cr", "Cr", "Cr", "Cr", "Cr", "Cr", "Cr", "Cr", "Cr", "Cr", "Cr", "Cr"], "positions_angstrom": [[-3.833, 11.549, 5.5], [1.671, 3.806, 5.5], [-3.833, 3.806, 5.5], [-3.833, 7.81, 5.5], [-9.337, 7.81, 5.5], [1.671, 7.81, 5.5], [-5.712, 13.551, 6.092], [-0.208, 5.808, 6.092], [-5.712, 5.808, 6.092], [-2.622, 9.679, 6.284], [-8.126, 9.679, 6.284], [-2.622, 1.936, 6.284], [-5.284, 7.708, 6.546], [-10.788, 7.708, 6.546], [0.219, 7.708, 6.546], [-5.284, 11.651, 6.546], [0.219, 3.908, 6.546], [-5.284, 3.908, 6.546], [-8.124, 5.808, 6.002], [2.884, 5.808, 6.002], [-2.62, 5.808, 6.002], [-0.23, 9.679, 6.453], [-5.733, 9.679, 6.453], [-0.23, 1.937, 6.453], [-1.692, 11.791, 7.518], [-7.195, 11.791, 7.518], [-1.692, 4.049, 7.518], [-7.195, 7.566, 7.518], [3.812, 7.566, 7.518], [-1.692, 7.566, 7.518], [-4.457, 11.825, 8.182], [1.047, 4.083, 8.182], [-4.457, 4.083, 8.182], [-9.961, 7.533, 8.182], [1.047, 7.533, 8.182], [-4.457, 7.533, 8.182], [-2.891, 9.679, 8.829], [-8.395, 9.679, 8.829], [2.613, 9.679, 8.829], [-5.512, 5.808, 9.321], [-5.512, 13.55, 9.321], [-0.009, 5.808, 9.321], [-2.607, 7.759, 9.145], [-8.111, 7.759, 9.145], [2.897, 7.759, 9.145], [-2.607, 11.598, 9.145], [-8.111, 11.598, 9.145], [-2.607, 3.856, 9.145], [-5.249, 9.679, 9.333], [0.255, 1.936, 9.333], [0.255, 9.679, 9.333], [-8.199, 5.807, 9.508], [2.808, 5.807, 9.508], [-2.695, 5.807, 9.508], [-1.162, 11.324, 10.346], [-6.666, 11.324, 10.346], [-1.162, 3.581, 10.346], [-1.162, 8.032, 10.346], [-6.666, 8.032, 10.346], [4.342, 8.032, 10.346], [-3.9, 11.384, 10.816], [1.622, 3.627, 10.815], [-3.901, 3.654, 10.841], [-3.894, 7.953, 10.848], [-9.384, 7.989, 10.836], [1.595, 7.976, 10.835], [-5.434, 13.571, 11.628], [0.041, 5.798, 11.631], [-5.48, 5.814, 11.614], [-2.601, 9.664, 11.878], [-8.047, 9.703, 11.827], [-2.517, 1.932, 11.775], [-5.426, 7.75, 11.969], [-10.878, 7.765, 11.981], [0.03, 7.756, 11.919], [-5.465, 11.629, 11.923], [0.129, 3.862, 11.965], [-5.448, 3.874, 11.906], [-2.775, 13.593, 11.892], [2.753, 5.795, 11.889], [-2.742, 5.818, 11.866], [-0.121, 9.702, 12.256], [-5.605, 9.67, 12.24], [-0.103, 1.93, 12.275], [-1.546, 11.957, 13.185], [-6.998, 11.917, 13.154], [-1.515, 4.1, 13.156], [-6.976, 7.394, 13.29], [4.003, 7.461, 13.237], [-1.545, 7.485, 13.136], [-4.308, 11.818, 13.552], [1.212, 4.055, 13.58], [-4.398, 4.152, 13.599], [-9.772, 7.556, 13.601], [1.069, 7.506, 13.59], [-4.306, 7.527, 13.619], [-2.672, 9.68, 14.254], [-8.246, 9.709, 14.094], [2.563, 9.667, 14.079], [-5.684, 5.824, 14.479], [-5.65, 13.531, 14.448], [-0.165, 5.767, 14.407], [-2.726, 7.751, 14.731], [-8.176, 7.915, 14.776], [2.653, 7.764, 14.597], [-2.755, 11.616, 14.659], [-8.187, 11.565, 14.798], [-2.804, 3.805, 14.58], [-5.27, 9.808, 14.405], [0.149, 1.954, 14.528], [-0.037, 9.729, 14.465], [-2.814, 13.565, 15.288], [2.754, 5.809, 15.005], [-2.475, 5.741, 15.03], [-1.104, 11.426, 15.885], [-6.305, 11.404, 15.746], [-1.302, 3.238, 15.924], [-0.906, 7.999, 15.905], [-6.386, 8.608, 15.824], [4.056, 8.31, 15.976], [-1.52, 15.307, 17.268], [7.354, 11.042, 17.257], [4.843, 9.633, 17.22], [2.761, 13.282, 17.024], [0.885, 16.535, 17.109], [-1.116, 20.28, 17.271], [5.443, 14.532, 17.234], [3.226, 18.127, 17.176], [-4.0, 13.998, 17.062], [7.907, 16.065, 17.228], [0.404, 11.636, 17.134], [-1.872, 12.88, 17.105], [-3.857, 16.318, 17.289], [4.729, 7.122, 17.312], [2.569, 10.836, 17.191], [0.756, 14.177, 17.329], [-1.478, 17.79, 17.073], [5.161, 12.095, 17.211], [3.11, 15.764, 17.265], [1.078, 19.018, 17.135], [7.646, 13.526, 16.981], [5.722, 16.887, 17.201], [-0.621, 13.478, 19.144], [-2.611, 17.032, 19.172], [-5.109, 15.607, 19.158], [3.898, 11.458, 19.147], [1.897, 14.926, 19.185], [-0.108, 18.432, 19.1], [6.412, 12.82, 19.178], [4.412, 16.355, 19.175], [2.376, 19.872, 19.085], [8.882, 14.247, 19.139], [1.403, 10.014, 19.18], [-2.877, 14.545, 19.16], [6.142, 10.372, 19.176], [3.657, 8.974, 19.161], [1.648, 12.448, 19.183], [-0.391, 15.994, 19.152], [-2.365, 19.538, 19.134], [4.151, 13.889, 19.121], [2.119, 17.405, 19.183], [0.169, 20.866, 19.134], [6.665, 15.241, 19.14], [-0.862, 11.06, 19.13], [-1.61, 15.28, 21.14], [7.396, 11.057, 21.14], [4.894, 9.649, 21.14], [2.893, 13.169, 21.14], [0.891, 16.688, 21.14], [-1.11, 20.207, 21.14], [5.394, 14.576, 21.14], [3.393, 18.096, 21.14], [-4.112, 13.872, 21.14], [7.896, 15.984, 21.14], [0.391, 11.761, 21.14], [-1.861, 12.817, 21.14], [-3.862, 16.336, 21.14], [4.644, 7.186, 21.14], [2.642, 10.705, 21.14], [0.641, 14.224, 21.14], [-1.36, 17.744, 21.14], [5.144, 12.113, 21.14], [3.143, 15.632, 21.14], [1.141, 19.151, 21.14], [7.646, 13.52, 21.14], [5.644, 17.04, 21.14], [-0.61, 13.521, 23.223], [-2.611, 17.04, 23.223], [-5.113, 15.632, 23.223], [3.893, 11.409, 23.223], [1.892, 14.928, 23.223], [-0.11, 18.448, 23.223], [6.395, 12.817, 23.223], [4.394, 16.336, 23.223], [2.392, 19.855, 23.223], [8.897, 14.224, 23.223], [1.392, 10.001, 23.223], [-2.861, 14.576, 23.223], [6.145, 10.353, 23.223], [3.643, 8.945, 23.223], [1.642, 12.465, 23.223], [-0.36, 15.984, 23.223], [-2.361, 19.503, 23.223], [4.143, 13.872, 23.223], [2.142, 17.392, 23.223], [0.141, 20.911, 23.223], [6.645, 15.28, 23.223], [-0.86, 11.057, 23.223]]}, "structure_relaxed_by_DFT": {"cell_angstrom": [[5.504, 7.742, 0.0], [-11.008, 7.742, 0.0], [0.0, 0.0, 28.723]], "elements": ["O", "O", "O", "O", "O", "O", "O", "O", "O", "Na", "Na", "Na", "Ta", "Ta", "Ta", "Ta", "Ta", "Ta", "Na", "Na", "Na", "O", "O", "O", "O", "O", "O", "O", "O", "O", "O", "O", "O", "O", "O", "O", "O", "O", "O", "Na", "Na", "Na", "Ta", "Ta", "Ta", "Ta", "Ta", "Ta", "Na", "Na", "Na", "O", "O", "O", "O", "O", "O", "O", "O", "O", "O", "O", "O", "O", "O", "O", "O", "O", "O", "Na", "Na", "Na", "Ta", "Ta", "Ta", "Ta", "Ta", "Ta", "Na", "Na", "Na", "O", "O", "O", "O", "O", "O", "O", "O", "O", "O", "O", "O", "O", "O", "O", "O", "O", "O", "Na", "Na", "Na", "Ta", "Ta", "Ta", "Ta", "Ta", "Ta", "Na", "Na", "Na", "O", "O", "O", "O", "O", "O", "O", "O", "O", "Cr", "Cr", "Cr", "Cr", "Cr", "Cr", "Cr", "Cr", "Cr", "Cr", "Cr", "Cr", "Cr", "Cr", "Cr", "Cr", "Cr", "Cr", "Cr", "Cr", "Cr", "Cr", "Cr", "Cr", "Cr", "Cr", "Cr", "Cr", "Cr", "Cr", "Cr", "Cr", "Cr", "Cr", "Cr", "Cr", "Cr", "Cr", "Cr", "Cr", "Cr", "Cr", "Cr", "Cr", "Cr", "Cr", "Cr", "Cr", "Cr", "Cr", "Cr", "Cr", "Cr", "Cr", "Cr", "Cr", "Cr", "Cr", "Cr", "Cr", "Cr", "Cr", "Cr", "Cr", "Cr", "Cr", "Cr", "Cr", "Cr", "Cr", "Cr", "Cr", "Cr", "Cr", "Cr", "Cr", "Cr", "Cr", "Cr", "Cr", "Cr", "Cr", "Cr", "Cr", "Cr", "Cr", "Cr", "Cr"], "positions_angstrom": [[-3.833, 11.549, 5.5], [1.671, 3.806, 5.5], [-3.833, 3.806, 5.5], [-3.833, 7.81, 5.5], [-9.337, 7.81, 5.5], [1.671, 7.81, 5.5], [-5.712, 13.551, 6.092], [-0.208, 5.808, 6.092], [-5.712, 5.808, 6.092], [-2.622, 9.679, 6.284], [-8.126, 9.679, 6.284], [-2.622, 1.936, 6.284], [-5.284, 7.708, 6.546], [-10.788, 7.708, 6.546], [0.219, 7.708, 6.546], [-5.284, 11.651, 6.546], [0.219, 3.908, 6.546], [-5.284, 3.908, 6.546], [-8.124, 5.808, 6.002], [2.884, 5.808, 6.002], [-2.62, 5.808, 6.002], [-0.23, 9.679, 6.453], [-5.733, 9.679, 6.453], [-0.23, 1.937, 6.453], [-1.692, 11.791, 7.518], [-7.195, 11.791, 7.518], [-1.692, 4.049, 7.518], [-7.195, 7.566, 7.518], [3.812, 7.566, 7.518], [-1.692, 7.566, 7.518], [-4.457, 11.825, 8.182], [1.047, 4.083, 8.182], [-4.457, 4.083, 8.182], [-9.961, 7.533, 8.182], [1.047, 7.533, 8.182], [-4.457, 7.533, 8.182], [-2.891, 9.679, 8.829], [-8.395, 9.679, 8.829], [2.613, 9.679, 8.829], [-5.512, 5.808, 9.321], [-5.512, 13.55, 9.321], [-0.009, 5.808, 9.321], [-2.607, 7.759, 9.145], [-8.111, 7.759, 9.145], [2.897, 7.759, 9.145], [-2.607, 11.598, 9.145], [-8.111, 11.598, 9.145], [-2.607, 3.856, 9.145], [-5.249, 9.679, 9.333], [0.255, 1.936, 9.333], [0.255, 9.679, 9.333], [-8.199, 5.807, 9.508], [2.808, 5.807, 9.508], [-2.695, 5.807, 9.508], [-1.162, 11.324, 10.346], [-6.666, 11.324, 10.346], [-1.162, 3.581, 10.346], [-1.162, 8.032, 10.346], [-6.666, 8.032, 10.346], [4.342, 8.032, 10.346], [-3.897, 11.365, 10.803], [1.624, 3.622, 10.794], [-3.884, 3.629, 10.809], [-3.89, 7.979, 10.821], [-9.376, 8.001, 10.806], [1.601, 7.987, 10.815], [-5.397, 13.565, 11.605], [0.057, 5.799, 11.621], [-5.412, 5.812, 11.596], [-2.572, 9.648, 11.88], [-8.035, 9.714, 11.808], [-2.5, 1.935, 11.762], [-5.399, 7.747, 11.966], [-10.867, 7.755, 11.958], [0.039, 7.757, 11.933], [-5.458, 11.619, 11.932], [0.137, 3.86, 11.965], [-5.41, 3.87, 11.902], [-2.783, 13.598, 11.878], [2.732, 5.784, 11.897], [-2.741, 5.833, 11.893], [-0.102, 9.703, 12.268], [-5.604, 9.667, 12.263], [-0.094, 1.926, 12.269], [-1.551, 11.995, 13.097], [-7.016, 11.926, 13.121], [-1.53, 4.108, 13.111], [-6.971, 7.331, 13.291], [4.001, 7.418, 13.166], [-1.556, 7.517, 13.111], [-4.314, 11.845, 13.548], [1.196, 4.056, 13.566], [-4.377, 4.136, 13.583], [-9.767, 7.547, 13.57], [1.086, 7.483, 13.575], [-4.28, 7.526, 13.583], [-2.703, 9.711, 14.282], [-8.275, 9.693, 14.078], [2.572, 9.648, 14.054], [-5.612, 5.816, 14.524], [-5.64, 13.533, 14.482], [-0.136, 5.776, 14.448], [-2.711, 7.713, 14.735], [-8.152, 7.897, 14.718], [2.714, 7.761, 14.537], [-2.698, 11.62, 14.571], [-8.17, 11.555, 14.77], [-2.752, 3.794, 14.56], [-5.245, 9.809, 14.438], [0.143, 1.926, 14.526], [0.003, 9.709, 14.51], [-2.894, 13.539, 15.311], [2.758, 5.803, 14.99], [-2.481, 5.732, 14.992], [-1.061, 11.565, 15.776], [-6.372, 11.4, 15.692], [-1.343, 3.17, 15.888], [-0.982, 7.992, 15.87], [-6.495, 8.624, 15.808], [4.035, 8.271, 15.95], [-1.522, 15.296, 17.329], [7.357, 11.065, 17.318], [4.863, 9.619, 17.245], [2.831, 13.307, 17.034], [0.896, 16.593, 17.131], [-1.128, 20.266, 17.305], [5.424, 14.544, 17.241], [3.346, 18.164, 17.217], [-4.018, 13.984, 17.081], [7.952, 16.024, 17.304], [0.393, 11.716, 17.148], [-1.86, 12.883, 17.122], [-3.849, 16.371, 17.315], [4.728, 7.105, 17.337], [2.639, 10.81, 17.287], [0.696, 14.216, 17.355], [-1.434, 17.807, 17.118], [5.107, 12.124, 17.242], [3.195, 15.724, 17.361], [1.1, 19.147, 17.204], [7.68, 13.52, 16.963], [5.68, 16.976, 17.294], [-0.613, 13.516, 19.351], [-2.609, 17.06, 19.37], [-5.101, 15.633, 19.346], [3.901, 11.436, 19.356], [1.909, 14.936, 19.372], [-0.12, 18.443, 19.324], [6.401, 12.837, 19.342], [4.406, 16.362, 19.39], [2.384, 19.874, 19.303], [8.907, 14.229, 19.356], [1.397, 10.023, 19.35], [-2.854, 14.571, 19.343], [6.134, 10.366, 19.37], [3.654, 8.968, 19.378], [1.648, 12.467, 19.36], [-0.366, 16.009, 19.365], [-2.367, 19.523, 19.335], [4.155, 13.885, 19.337], [2.124, 17.406, 19.344], [0.162, 20.911, 19.353], [6.672, 15.264, 19.335], [-0.864, 11.088, 19.326], [-1.605, 15.292, 21.459], [7.401, 11.068, 21.459], [4.899, 9.661, 21.459], [2.898, 13.18, 21.459], [0.897, 16.699, 21.459], [-1.105, 20.219, 21.459], [5.4, 14.588, 21.459], [3.398, 18.107, 21.459], [-4.107, 13.884, 21.459], [7.901, 15.995, 21.459], [0.396, 11.772, 21.459], [-1.855, 12.828, 21.46], [-3.857, 16.347, 21.46], [4.649, 7.197, 21.46], [2.648, 10.716, 21.46], [0.646, 14.236, 21.46], [-1.355, 17.755, 21.46], [5.15, 12.124, 21.46], [3.148, 15.643, 21.46], [1.147, 19.163, 21.46], [7.651, 13.532, 21.46], [5.65, 17.051, 21.46], [-0.604, 13.532, 23.542], [-2.606, 17.051, 23.542], [-5.108, 15.644, 23.542], [3.899, 11.42, 23.542], [1.897, 14.94, 23.542], [-0.104, 18.459, 23.542], [6.4, 12.828, 23.542], [4.399, 16.347, 23.542], [2.398, 19.867, 23.542], [8.902, 14.236, 23.542], [1.397, 10.013, 23.542], [-2.856, 14.588, 23.542], [6.15, 10.364, 23.542], [3.648, 8.957, 23.542], [1.647, 12.476, 23.542], [-0.354, 15.995, 23.542], [-2.356, 19.515, 23.542], [4.149, 13.884, 23.542], [2.147, 17.403, 23.542], [0.146, 20.922, 23.542], [6.65, 15.292, 23.542], [-0.855, 11.068, 23.542]]}, "notes_on_the_results": {"known_limit": "The work to part is the strained film's, while the metal's surface energy is the unstrained one. The contact angle, the cap on the work of adhesion and any interface energy therefore mix the two, and may be biased where the strain changes the film's area by over 5%, as it does in this cell. The size of that bias wasn't calculated. The size of a negative barrier is unsure. Such a value says only that this method finds no barrier, with r²SCAN+rVV10's Fermi level above even HSE06's bulk conduction edge. Electrons can then enter the ceramic and bend its bands over 1 to 3 nm, so the value depends on the depth at which it's read, which here is the middle of a thin slab. On TiO₂ and titanates, and less so on NaTaO₃ and WO₃, a negative value may come more from the line-up than from bending, as it depends on which atoms place the edge. Which atoms place the edge correctly wasn't established.", "warnings": ["The ceramic's highest atom, from which the height is taken, is one O that stands 0.30 Å higher than the top of the bare face. It needn't have risen alone."]}, "run_times": ["search of a film's placings with PET-MAD (208 atoms): 226 s on 16 vCPUs (AMD EPYC).", "r²SCAN+rVV10 relaxation of a slab in our DFT code (208 atoms): 1,590 s on 60 vCPUs (AMD EPYC).", "r²SCAN+rVV10 relaxation of a slab in our DFT code, 5 runs (88 to 120 atoms): 132 to 1,922 s each on 16 vCPUs (AMD EPYC, Intel Xeon).", "r²SCAN+rVV10 levels of a slab in our DFT code (208 atoms): 163 s on 60 vCPUs (Intel Xeon)."]}